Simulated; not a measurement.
{"material": "amorphous Si₇₂Li₂₈ oxide", "nominal_atomic_percent": {"Li": 10.85, "O": 61.24, "Si": 27.91}, "how_its_cells_were_made": "The learned potential PET-MAD-S 1.6 cooled 6 melts of about 99 atoms (starting temperature 4000 to 4500 K) at 110 to 120 K/ps, with its pressure corrected to DFT's, to 45% of their starting temperature, and then to 300 K in a few ps. VASP, in r²SCAN+rVV10 without spin, then relaxed each glass's atoms and volume at 0 K. Springs kept the hot anions from pairing. So fast a quench leaves more disorder than a real glass has, and the composition may really crystallise or unmix.", "cell": "Number 1 of 6. One cell's values scatter about the glass's.", "atoms_in_the_cell": {"Li": 10, "O": 59, "Si": 27}, "structure": {"method": "A learned potential's quench, last relaxed in r²SCAN+rVV10 by our DFT code.", "cubic_cell_side_angstrom": 10.898, "positions_angstrom": {"Li": [[5.9, 6.85, 6.77], [1.02, 6.16, 2.73], [3.73, 6.39, 0.69], [9.18, 9.26, 2.66], [1.57, 8.63, 2.01], [8.92, 7.18, 4.22], [4.76, 1.1, 0.64], [8.63, 9.2, 10.39], [7.45, 0.79, 1.63], [6.91, 2.54, 10.75]], "O": [[3.49, 7.23, 9.87], [2.36, 10.52, 10.44], [5.7, 6.98, 0.64], [5.26, 7.43, 3.34], [7.41, 3.09, 5.88], [9.77, 4.54, 7.42], [7.16, 3.8, 8.47], [3.89, 6.77, 7.2], [2.86, 1.68, 0.92], [1.58, 10.71, 2.18], [1.75, 2.29, 3.16], [2.68, 9.02, 8.48], [4.29, 0.06, 8.29], [9.92, 6.96, 6.19], [8.34, 5.32, 5.14], [10.35, 7.54, 2.66], [3.09, 4.33, 6.48], [10.39, 3.87, 10.08], [3.09, 8.77, 3.82], [6.18, 4.5, 1.15], [4.29, 9.19, 0.12], [10.4, 2.1, 8.18], [5.97, 1.96, 1.86], [3.81, 9.59, 6.16], [0.64, 0.25, 4.66], [10.02, 10.86, 6.85], [0.26, 1.14, 0.32], [5.35, 1.84, 9.98], [3.98, 3.66, 2.34], [7.7, 5.58, 10.26], [1.64, 3.95, 1.08], [1.83, 0.17, 7.03], [10.44, 5.28, 1.46], [5.48, 2.14, 7.33], [0.68, 8.91, 6.13], [6.25, 9.33, 1.75], [9.25, 10.25, 1.1], [8.08, 6.45, 1.71], [6.88, 8.88, 10.09], [1.06, 5.87, 10.31], [9.52, 10.87, 9.48], [7.94, 1.34, 7.79], [0.19, 7.61, 8.48], [5.49, 9.88, 4.18], [3.56, 4.81, 9.02], [3.17, 2.32, 8.41], [6.38, 3.99, 3.64], [2.73, 6.87, 2.18], [5.82, 5.29, 5.92], [3.24, 0.42, 4.2], [7.76, 8.52, 3.77], [1.49, 6.42, 6.45], [8.5, 1.75, 0.34], [5.71, 6.18, 8.79], [7.9, 6.25, 7.64], [1.23, 4.03, 8.2], [1.48, 8.35, 10.81], [9.92, 7.43, 10.87], [3.3, 6.2, 4.6]], "Si": [[7.01, 2.59, 7.35], [3.64, 7.27, 3.43], [6.28, 8.75, 3.28], [1.77, 0.7, 3.58], [2.92, 8.93, 10.11], [5.65, 3.44, 2.31], [5.83, 8.64, 0.31], [9.58, 0.61, 0.17], [9.0, 5.68, 6.59], [3.14, 10.2, 7.5], [2.6, 2.95, 1.92], [2.79, 3.81, 8.0], [6.89, 5.89, 0.75], [7.11, 5.39, 8.78], [0.56, 10.53, 6.18], [0.4, 7.51, 6.87], [9.66, 6.74, 1.46], [6.86, 4.44, 5.12], [3.95, 9.92, 4.6], [3.0, 5.91, 6.14], [0.43, 4.64, 0.25], [0.45, 7.35, 10.06], [4.11, 6.29, 8.76], [1.7, 0.52, 0.66], [4.63, 1.6, 8.61], [10.63, 3.64, 8.48], [9.43, 0.82, 8.1]]}}, "density": {"method": "The volume that VASP's r²SCAN+rVV10 gave after the learned potential's quench.", "known_error": "It was 4% from the measured density (root mean square) in 45 oxide glasses and dense films.", "g_per_cm3": 2.27}, "thermal_conductivity": {"method": "Calculated by the harmonic theory of Allen and Feldman, in r²SCAN+rVV10 without spin, by our plane-wave PAW DFT code. That relaxed the cell's atoms again at its volume, to 0.003 eV/Å, and found its force constants by perturbation theory, at 500 eV and Γ. They were interpolated to 4×4×4 wavevectors, with the long-ranged forces of the Born charges. A mode's diffusivity sums its couplings to the others by the heat flux, and we gave that sum's delta function a Gaussian's standard deviation of 1.5 meV, which is four spacings of the lower half of the modes. The modes have Bose–Einstein statistics, and the structure is frozen at every temperature. Anharmonicity, the long free paths of sound waves, any electrons' heat and a film's interfaces are left out.", "known_error": "It usually reads low, and it failed its check on films. For about 55 bulk oxide glasses at room temperature, it gave a median 0.8 of the measured value, and 0.65 to 1.1 for eight in ten. About a quarter of those were measured as diffusivities, which we multiplied by our own heat capacities. For 19 oxide and nitride films the median was 0.8 too, but that range was 0.5 to 1.6, and it predicted the changes between one laboratory's films no better than assuming none. In–Zn and In–Ga–Zn oxides read 0.45 to 0.75, and no oxide of Hf or Zr could be checked. Other temperatures are nearly unchecked, and the cold values can be much lower still, as Si₃N₄'s was at 100 K.", "at_300_k_w_per_m_k": 0.932, "along_x_y_and_z_at_300_k_w_per_m_k": [1.07, 0.804, 0.926], "by_temperature_w_per_m_k": {"100 K": 0.443, "150 K": 0.632, "200 K": 0.764, "250 K": 0.86, "300 K": 0.932, "400 K": 1.03, "500 K": 1.09, "600 K": 1.13}}, "dielectric_response": {"method": "Perturbation theory in r²SCAN+rVV10 by our DFT code, on a shifted 2×2×2 mesh, with the ions' part from the harmonic modes at Γ. One soft mode can dominate that part in a cell.", "known_error": "These weren't themselves checked against measurements. In 356 oxide cells both constants were a median 2% above those of a method in VASP, whose static constant erred by about 25% against measured oxides. That one was 1.6 to 1.8 times too high for five of nine films with much La or Zr, and only 0.4 to 0.6 of the four highest measured constants, those of Nb₂O₅, SrTa₂O₆, LaLuO₃ and a bismuth borate.", "electronic_dielectric_constant": 2.25, "static_dielectric_constant": 6.03, "mean_born_charges_e": {"Li": 1.05, "O": -1.62, "Si": 3.15}}, "run_times": ["r²SCAN+rVV10 relaxation, perturbation theory with a field and Allen–Feldman sums in our DFT code (96 atoms): 381 s on 16 vCPUs (AMD EPYC)."]}